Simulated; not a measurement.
{"material": "HfGa₃ on GaN(000-1)", "family": "contacts to nitride semiconductors", "design": {"semiconductor": "GaN", "face": "(000-1)", "contact": "HfGa3"}, "name": "HfGa₃ on GaN(000-1)", "semiconductor": "GaN", "semiconductor_face": "(000-1)", "contact": "HfGa3", "contact_structure": "relaxed from COD 1522705", "contact_space_group": "I4/mmm", "spin": "none, so any magnetic order is left out", "terminating_element": null, "segregated_element": null, "method": "Periodic cells of alternating semiconductor and contact, each with two interfaces and its own orientation of the contact, which takes the strain. The learned potential PET-MAD chose each cell's endings and arrangement. Our DFT code then relaxed all but the semiconductor's middle in r²SCAN (PAW, 480 eV). A barrier joins r²SCAN's Fermi level to the bulk's HSE06 band edges through the electrostatic potential in that middle, with spin–orbit coupling in the valence edge. It is the named face's, and the interface energy is the mean of that face's and the opposite one's. The interface energy is against the bulk semiconductor and the strained contact, whose strain energy is the learned potential's, at the chemical potentials given, which are in the middle of any range that is left free, and against the pure element for any added atoms. That with no reservoir has each cell at the potentials that favour it least, of those that the two crystals allow. A relaxation has settled once its forces are under 0.12 eV/Å and the next step promises under 0.03 eV, or once they are under 0.35 eV/Å and two steps have gained under 0.03 eV.", "check_against_measurements": {"summary": "This method failed its comparison with measurements on such contacts. Against published electron barriers of 13 contacts on GaN and AlN, it was 1.16 eV off (root mean square), though studies of n-type and p-type layers differ by more than that among themselves. Within one study, the difference between two contacts was 1.00 eV off, which is worse than the 0.42 eV of predicting none. AlGaN₂, BN, most compounds and interface energies are unchecked. That comparison came before the search was made to favour stoichiometric faces, and a rerun of most of its cases was still worse than predicting none. The calculated gaps of GaN and AlN are 3.15 and 5.61 eV, against a measured 3.43 (Liu et al., MRS Proceedings) and 6.02 (Physical Review B 82, 075208, 2010). So these values are this method's, and aren't known to be a real contact's.", "properties": {}}, "notes": ["with one cell, the barrier is that of the arrangement found, and another search could give a different one", "on this polar face the barrier is rough, as the potential's slope in the semiconductor's middle is followed in a straight line to the face", "every interface is clean and at 0 K; the search lets the outer 3 to 4 Å of each crystal mix, which for a reactive metal can take up most or all of the contact, as that may be only 11 Å thick", "the search is short and can miss the lowest arrangement, and the barriers have no image lowering or band bending", "the k-mesh is shifted to leave out the zone's centre, so states at a band's very edge aren't sampled; a negative barrier means that the Fermi level lies in the band, and its size is rough", "VASP supplied the band edges' small steps from the k-mesh to the true extrema, and the spin–orbit shift", "in choosing the cells, any more or less N than a stoichiometric face has was priced at whichever end of the semiconductor's range of chemical potentials favours it least", "the search could add or remove outer atoms, so the element that meets the contact needn't be the one that usually ends this face"], "electron_barrier_eV": 0.66, "hole_barrier_eV": 2.49, "hse06_band_gap_eV": 3.15, "interface_energy_J_per_m2": 0.48, "interface_energy_with_no_reservoir_J_per_m2": 1.13, "values_are": "means over the cells", "cells_without_a_result": 0, "barrier_standard_error_eV": 0.27, "barrier_standard_error_is": "from the 0.27 eV by which such a contact's cells usually scatter", "chemical_potentials_against_the_elements_eV": {"Ga": -0.28, "N": -1.03, "Hf": -0.82}, "cells": [{"contact_face": "(001)", "contact_strains_percent": [1.2, -2.6], "area_angstrom2": 44.0, "formula": "Ga68Hf12N45", "electron_barrier_eV": 0.66, "hole_barrier_eV": 2.49, "interface_energy_J_per_m2": 0.48, "rough_electron_barrier_at_the_opposite_face_eV": 0.49, "k_mesh": [6, 4, 1], "largest_force_eV_per_angstrom": 0.03, "relaxation_settled": true, "thickest_mixed_layer_angstrom": 0.0, "contact_atoms": 40, "contact_atoms_over_3.6_angstrom_from_the_semiconductors": 25, "structure_from_the_learned_potential": {"lattice_angstrom": [[4.783, 2.761, 0.0], [-6.377, 5.523, 0.0], [0.626, 0.146, 37.246]], "species": ["Ga", "Ga", "Ga", "Ga", "Ga", "Ga", "Hf", "Hf", "Hf", "Ga", "Ga", "N", "N", "N", "N", "N", "Ga", "Ga", "Ga", "Ga", "Ga", "N", "N", "N", "N", "N", "Ga", "Ga", "Ga", "Ga", "Ga", "N", "N", "N", "N", "N", "Ga", "Ga", "Ga", "Ga", "Ga", "N", "N", "N", "N", "N", "Ga", "Ga", "Ga", "Ga", "Ga", "N", "N", "N", "N", "N", "Ga", "Ga", "Ga", "Ga", "Ga", "N", "N", "N", "N", "N", "Ga", "Ga", "Ga", "Ga", "Ga", "N", "N", "N", "N", "N", "Ga", "Ga", "Ga", "Ga", "Ga", "N", "N", "N", "N", "N", "Ga", "Ga", "Ga", "Ga", "Ga", "N", "N", "N", "N", "N", "Ga", "Ga", "Hf", "Hf", "Hf", "Ga", "Ga", "Ga", "Ga", "Ga", "Ga", "Hf", "Hf", "Hf", "Ga", "Ga", "Ga", "Ga", "Ga", "Ga", "Ga", "Ga", "Ga", "Hf", "Hf", "Hf", "Ga", "Ga", "Ga"], "cartesian_positions_angstrom": [[-1.367, 2.14, -13.431], [-4.184, 6.696, -13.382], [-0.331, 5.733, -13.348], [-2.699, 4.424, -13.302], [1.033, 3.477, -13.335], [-1.746, 8.121, -13.267], [-4.695, 4.555, -11.081], [0.008, 1.898, -10.975], [-3.133, 7.372, -10.884], [1.582, 4.586, -10.895], [-1.618, 4.615, -10.844], [-4.784, 6.408, -10.064], [3.182, 3.717, -10.052], [-0.039, 3.743, -10.078], [-1.533, 6.442, -10.044], [-3.158, 3.614, -10.069], [-3.186, 3.662, -8.101], [-0.011, 3.692, -8.093], [-1.579, 6.437, -8.064], [3.185, 3.69, -8.061], [-4.783, 6.431, -8.056], [1.587, 2.759, -7.485], [-3.183, 5.511, -7.485], [4.78, 2.759, -7.467], [-1.593, 2.761, -7.464], [0.004, 5.518, -7.461], [-3.185, 5.518, -5.504], [-1.593, 2.765, -5.496], [0.005, 5.52, -5.495], [-0.001, -0.002, -5.492], [1.592, 2.763, -5.502], [-4.781, 6.441, -4.889], [-3.188, 3.682, -4.88], [-1.593, 6.44, -4.884], [3.187, 3.682, -4.885], [0.001, 3.68, -4.88], [-4.783, 6.443, -2.917], [-3.188, 3.682, -2.917], [-1.594, 6.443, -2.917], [3.188, 3.682, -2.917], [0.0, 3.682, -2.917], [-3.188, 5.522, -2.277], [-1.594, 2.761, -2.277], [0.0, 5.522, -2.277], [0.0, 0.0, -2.277], [1.594, 2.761, -2.277], [-3.188, 5.522, -0.32], [-1.594, 2.761, -0.32], [0.0, 5.522, -0.32], [0.0, 0.0, -0.32], [1.594, 2.761, -0.32], [-4.783, 6.443, 0.32], [-3.188, 3.682, 0.32], [-1.594, 6.443, 0.32], [3.188, 3.682, 0.32], [0.0, 3.682, 0.32], [-4.783, 6.443, 2.277], [-3.188, 3.682, 2.277], [-1.594, 6.443, 2.277], [3.188, 3.682, 2.277], [0.0, 3.682, 2.277], [-3.188, 5.522, 2.917], [-1.594, 2.761, 2.917], [0.0, 5.522, 2.917], [0.0, 0.0, 2.917], [1.594, 2.761, 2.917], [-3.188, 5.525, 4.862], [-1.594, 2.765, 4.863], [0.001, 5.525, 4.862], [0.0, 0.004, 4.862], [1.596, 2.763, 4.863], [-4.783, 6.444, 5.515], [-3.19, 3.685, 5.515], [-1.593, 6.446, 5.508], [3.189, 3.685, 5.512], [0.001, 3.684, 5.512], [-1.598, 6.445, 7.448], [3.19, 3.683, 7.454], [-0.001, 3.688, 7.454], [-4.779, 6.446, 7.457], [-3.188, 3.689, 7.457], [-1.592, 2.761, 8.104], [1.591, 2.769, 8.103], [-1.594, 8.281, 8.108], [-3.184, 5.529, 8.111], [-0.006, 5.53, 8.108], [1.594, 2.758, 10.034], [-1.602, 2.77, 10.034], [0.004, 5.544, 10.038], [-6.36, 5.523, 10.039], [-3.193, 5.525, 10.056], [-4.776, 6.438, 10.666], [-3.195, 3.698, 10.665], [-0.004, 3.697, 10.703], [3.195, 3.677, 10.704], [-1.593, 6.448, 10.763], [1.362, 1.285, 12.622], [-2.988, 3.303, 12.622], [-0.058, 3.782, 12.802], [3.243, 3.588, 12.802], [-1.584, 6.45, 12.856], [-2.088, 4.549, 14.934], [-3.486, 6.964, 14.932], [0.291, 5.922, 14.939], [-5.895, 5.579, 14.937], [1.583, 3.677, 15.123], [-0.8, 2.304, 15.125], [1.078, 1.811, 17.204], [-1.598, 6.442, 17.165], [-2.678, 2.792, 17.209], [-3.988, 5.062, 17.154], [-0.264, 4.135, 17.246], [3.448, 3.228, 17.214], [-5.855, 5.506, 19.435], [-2.134, 4.631, 19.454], [1.595, 3.694, 19.432], [-3.435, 6.896, 19.44], [0.232, 6.0, 19.452], [-0.813, 2.307, 19.429], [-0.262, 4.161, 21.717], [3.447, 3.213, 21.673], [-3.992, 5.065, 21.705], [1.054, 1.841, 21.565], [-1.598, 6.449, 21.92], [-2.65, 2.763, 21.642]]}, "structure_relaxed_in_r2scan": {"lattice_angstrom": [[4.783, 2.761, 0.0], [-6.377, 5.523, 0.0], [0.628, 0.038, 37.284]], "species": ["Ga", "Ga", "Ga", "Ga", "Ga", "Ga", "Hf", "Hf", "Hf", "Ga", "Ga", "N", "N", "N", "N", "N", "Ga", "Ga", "Ga", "Ga", "Ga", "N", "N", "N", "N", "N", "Ga", "Ga", "Ga", "Ga", "Ga", "N", "N", "N", "N", "N", "Ga", "Ga", "Ga", "Ga", "Ga", "N", "N", "N", "N", "N", "Ga", "Ga", "Ga", "Ga", "Ga", "N", "N", "N", "N", "N", "Ga", "Ga", "Ga", "Ga", "Ga", "N", "N", "N", "N", "N", "Ga", "Ga", "Ga", "Ga", "Ga", "N", "N", "N", "N", "N", "Ga", "Ga", "Ga", "Ga", "Ga", "N", "N", "N", "N", "N", "Ga", "Ga", "Ga", "Ga", "Ga", "N", "N", "N", "N", "N", "Ga", "Ga", "Hf", "Hf", "Hf", "Ga", "Ga", "Ga", "Ga", "Ga", "Ga", "Hf", "Hf", "Hf", "Ga", "Ga", "Ga", "Ga", "Ga", "Ga", "Ga", "Ga", "Ga", "Hf", "Hf", "Hf", "Ga", "Ga", "Ga"], "cartesian_positions_angstrom": [[-1.363, 2.257, -13.389], [-4.177, 6.765, -13.379], [-0.334, 5.844, -13.364], [-2.683, 4.555, -13.284], [1.09, 3.602, -13.305], [-1.738, 8.195, -13.276], [-4.667, 4.571, -11.088], [0.034, 1.932, -11.004], [-3.098, 7.394, -10.925], [1.567, 4.569, -10.902], [-1.637, 4.607, -10.868], [-4.753, 6.439, -10.07], [3.205, 3.732, -10.051], [-0.055, 3.745, -10.034], [-1.525, 6.441, -10.043], [-3.174, 3.602, -10.037], [-3.19, 3.655, -8.107], [-0.02, 3.697, -8.098], [-1.578, 6.437, -8.091], [3.187, 3.698, -8.091], [-4.779, 6.438, -8.094], [1.589, 2.765, -7.479], [-3.183, 5.512, -7.478], [4.782, 2.763, -7.468], [-1.595, 2.76, -7.443], [-0.0, 5.523, -7.439], [-3.187, 5.518, -5.516], [-1.594, 2.761, -5.498], [0.001, 5.522, -5.496], [-0.0, -0.001, -5.509], [1.592, 2.761, -5.515], [-4.782, 6.442, -4.877], [-3.188, 3.683, -4.867], [-1.597, 6.443, -4.872], [3.187, 3.678, -4.872], [0.002, 3.679, -4.867], [-4.783, 6.443, -2.917], [-3.188, 3.682, -2.917], [-1.594, 6.443, -2.917], [3.188, 3.682, -2.917], [0.0, 3.682, -2.917], [-3.188, 5.522, -2.277], [-1.594, 2.761, -2.277], [0.0, 5.522, -2.277], [0.0, 0.0, -2.277], [1.594, 2.761, -2.277], [-3.188, 5.522, -0.32], [-1.594, 2.761, -0.32], [0.0, 5.522, -0.32], [0.0, 0.0, -0.32], [1.594, 2.761, -0.32], [-4.783, 6.443, 0.32], [-3.188, 3.682, 0.32], [-1.594, 6.443, 0.32], [3.188, 3.682, 0.32], [0.0, 3.682, 0.32], [-4.783, 6.443, 2.277], [-3.188, 3.682, 2.277], [-1.594, 6.443, 2.277], [3.188, 3.682, 2.277], [0.0, 3.682, 2.277], [-3.188, 5.522, 2.917], [-1.594, 2.761, 2.917], [0.0, 5.522, 2.917], [0.0, 0.0, 2.917], [1.594, 2.761, 2.917], [-3.191, 5.522, 4.87], [-1.596, 2.762, 4.872], [0.0, 5.523, 4.869], [0.0, 0.001, 4.869], [1.594, 2.76, 4.872], [-4.784, 6.442, 5.511], [-3.191, 3.682, 5.511], [-1.595, 6.443, 5.5], [3.189, 3.681, 5.506], [-0.001, 3.683, 5.506], [-1.599, 6.441, 7.45], [3.191, 3.677, 7.459], [-0.003, 3.687, 7.459], [-4.781, 6.439, 7.468], [-3.192, 3.687, 7.468], [-1.594, 2.757, 8.084], [1.59, 2.765, 8.086], [-1.596, 8.273, 8.101], [-3.18, 5.528, 8.101], [-0.011, 5.527, 8.1], [1.589, 2.748, 10.035], [-1.612, 2.766, 10.033], [-0.009, 5.556, 10.058], [-6.353, 5.501, 10.059], [-3.183, 5.528, 10.073], [-4.776, 6.435, 10.641], [-3.195, 3.695, 10.637], [-0.009, 3.692, 10.667], [3.194, 3.674, 10.668], [-1.6, 6.441, 10.794], [1.429, 1.259, 12.654], [-3.028, 3.353, 12.652], [-0.065, 3.776, 12.74], [3.251, 3.597, 12.742], [-1.584, 6.453, 12.942], [-2.123, 4.569, 14.965], [-3.478, 6.932, 14.962], [0.294, 5.972, 14.971], [-5.839, 5.574, 14.972], [1.597, 3.692, 15.096], [-0.8, 2.31, 15.096], [1.078, 1.814, 17.206], [-1.594, 6.448, 17.178], [-2.667, 2.803, 17.208], [-3.985, 5.069, 17.288], [-0.251, 4.137, 17.218], [3.444, 3.239, 17.22], [-5.852, 5.521, 19.477], [-2.112, 4.62, 19.472], [1.6, 3.684, 19.457], [-3.449, 6.902, 19.48], [0.259, 5.985, 19.482], [-0.793, 2.309, 19.459], [-0.249, 4.175, 21.733], [3.454, 3.226, 21.707], [-3.992, 5.065, 21.709], [1.058, 1.849, 21.776], [-1.603, 6.454, 21.894], [-2.636, 2.776, 21.761]]}}], "notes_on_the_results": {"notes": ["the search could add or remove atoms at the chemical potentials given, as if from a reservoir, and the interface energy includes what that gained; had the two crystals been their only source, with pure elements left over, the same cells would give 1.13 J/m², or less if those elements reacted in turn"]}, "run_times": ["structure search with the learned potential PET-MAD, 2 runs (72 to 125 atoms): 355 to 640 s each on 16 vCPUs (AMD EPYC).", "r²SCAN relaxation in our DFT code (125 atoms): 373 s on 16 vCPUs (Intel Xeon).", "r²SCAN single point in our DFT code (125 atoms): 2,275 s on 16 vCPUs (Intel Xeon)."]}